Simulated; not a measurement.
{"formula": "V6Cr5Co", "space_group": "Immm", "property": "Bader charges", "method": {"name": "r²SCAN, with Bader's analysis of the density", "program": "our DFT code", "known_error": "In our tests on over 100 crystals, our DFT code's and VASP's mean charges of an element differed by 0.01 e in the median, and by about 0.3 e at most, in perchlorates, where our DFT code's match a calculation with all the electrons."}, "notes": ["A Bader charge is not an oxidation state: in a salt it's usually smaller, and in an alloy it also counts how the atoms share the space.", "Our own script averages the atoms' charges, and gives any maximum of the density on a bond between two like atoms of a non-metal or metalloid to those atoms.", "Electrons between the atoms, as in an electride, count as an atom's unless the density has a maximum there.", "The remaining notes are on the crystal's structure and ground state.", "r²SCAN puts the magnetic metals Cr, Fe and Co too low in energy beside many of their compounds, so one that has been made can seem unstable, most of all where that element is among its competing phases.", "r²SCAN can give a metal moments that are too large, or that the real one lacks, and can choose the wrong order."], "values": {"mean_charges_e": {"V": 0.55, "Cr": -0.4, "Co": -1.26}, "mean_basin_volumes_Å3": {"V": 11.1, "Cr": 13.5, "Co": 15.5}}, "structure": {"cell": {"a": 4.138, "b": 5.855, "c": 12.357}, "sites": [["V", "4g", 0, 0.2478, 0], ["V", "8l", 0, 0.251, 0.333], ["Cr", "2b", 0, 0.5, 0.5], ["Cr", "4i", 0, 0, 0.1665], ["Cr", "4j", 0.5, 0, 0.3352], ["Co", "2c", 0.5, 0.5, 0]], "relaxed_in": "r²SCAN", "starting_structure": "a calculated one from the Alexandria database"}, "ground_state": {"method": "r²SCAN", "program": "our DFT code", "energy_above_hull_meV_per_atom": 30, "magnetic_order": "ferrimagnetic"}, "run_times": {"this_property": ["Our DFT code, r²SCAN single point with Bader charges (12 atoms, 576 k-points, spin-polarised): 59 s on 16 vCPUs (AMD EPYC)."]}}